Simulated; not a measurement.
{"formula": "Li2Mn2(SO4)3", "space_group": "C2/c", "property": "orbital make-up of the electronic states", "method": {"name": "r²SCAN+U (U = 1.7 eV on Mn), with Löwdin's projections of the states", "program": "our DFT code", "known_error": "In our tests on eleven compounds of Cr to Ni, VASP's U, which acts on other orbitals than our DFT code's, gave the d states 1 to 9 points more of the valence edge, in one made the lowest empty state another band's, and moved the d states' centre up by up to 0.4 eV and the anion's p down by up to 0.6 in the five where those were compared, while another choice of orbitals often changes a share by 10 to 60% of itself."}, "notes": ["Our DFT code projects the states on free atoms' orbitals, made orthogonal by Löwdin's method, and our own script averages over energy, so counts and shares are approximate.", "A shell's centre is the mean energy of the middle 80% of its filled states, over all its element's atoms, and its marks are the means around their 10% and 90% points. Its count includes its share of the bonds, so a formally empty shell has one too.", "What a shell has below the lowest energy that is counted, as in the 2s bands of N, O and F, is left out, so its count can be short.", "Energies are from the valence-band top, and states are counted down to −12 eV. A shell may have gaps between its marks, so its centre is a mean and needn't be a level. Weight in a distant band can pull a mark far out, and the centre too.", "The U lowers the filled states of the shell that it acts on and raises the empty ones, so these figures depend on its size.", "The shares of the highest filled and the lowest empty state are means over any states that are degenerate with them. Those within 0.3 eV can differ, since a flatter band nearby can outweigh that state.", "The rest of the states lies in shells that aren't named, such as most elements' outer s, or in no orbital, as between the atoms. At the lowest empty state it is so large that the named shells are a poor description. Most metals' empty p shells aren't projected on, so their neighbours' counts and shares take in part of that weight.", "The remaining notes are on the crystal's structure and ground state.", "In our tests on oxides of divalent Mn or Ni, the gap in r²SCAN with a U was mostly too narrow, by up to 1.8 eV.", "r²SCAN+U can choose the wrong magnetic order, or give one to a crystal that really has none."], "caution": "The crystal's structure or ground state is in some doubt; see the notes after the results.", "structure": {"cell": {"a": 13.268, "b": 8.803, "c": 8.8, "beta": 116.5}, "sites": [["Li", "8f", 0.2262, 0.1028, 0.0473], ["Mn", "8f", 0.1176, 0.2512, 0.5143], ["S", "4e", 0, 0.9352, 0.25], ["S", "8f", 0.1495, 0.3964, 0.1815], ["O", "8f", 0.0285, 0.3789, 0.1192], ["O", "8f", 0.0607, 0.1599, 0.6819], ["O", "8f", 0.0849, 0.0313, 0.387], ["O", "8f", 0.1832, 0.4415, 0.6964], ["O", "8f", 0.1901, 0.3158, 0.0732], ["O", "8f", 0.2066, 0.3349, 0.3603]], "relaxed_in": "r²SCAN+U (U = 1.7 eV on Mn)", "starting_structure": "a calculated one from the Materials Project"}, "values": {"filled_shells": {"Mn 3d": {"electrons_per_atom": 5.2, "centre_eV": -1.71, "lower_mark_eV": -4.7, "upper_mark_eV": -0.1}, "S 3p": {"electrons_per_atom": 1.2, "centre_eV": -7.04, "lower_mark_eV": -7.8, "upper_mark_eV": -4.2}, "O 2p": {"electrons_per_atom": 5.0, "centre_eV": -3.79, "lower_mark_eV": -7.8, "upper_mark_eV": -1.1}}, "shares_within_0.3_eV_of_the_valence_band_top_percent": {"Mn 3d": 56, "O 2p": 39, "S 3p": 1, "the rest": 5}, "shares_within_0.3_eV_of_the_conduction_band_bottom_percent": {"Mn 3d": 86, "O 2p": 2, "S 3p": 2, "the rest": 10}, "shares_of_the_highest_filled_state_percent": {"Mn 3d": 54, "O 2p": 42, "S 3p": 1, "the rest": 4}, "shares_of_the_lowest_empty_state_percent": {"Mn 3d": 6, "O 2p": 2, "the rest": 92}}, "ground_state": {"method": "r²SCAN+U", "program": "our DFT code", "energy_above_hull_meV_per_atom": 13, "magnetic_order": "antiferromagnetic"}, "notes_on_the_results": {"notes": ["The remaining notes are on the crystal's structure and ground state.", "In rougher runs, whose k-points may differ, another magnetic order lies only 1.3 meV per Mn above the one that is given, and has a gap in r²SCAN+U that is about 0.4 eV narrower."]}, "run_times": {"this_property": ["Our DFT code, r²SCAN+U single point with density of states (38 atoms, 4×4×4 k-mesh, 448-point k-mesh for the density of states, spin-polarised): 6.6 min on 16 vCPUs (Intel Xeon)."]}}